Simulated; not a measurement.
{"formula": "C10H14N2O4Se", "space_group": "P2_1", "property": "orbital make-up of the electronic states", "method": {"name": "r²SCAN+rVV10, with Löwdin's projections of the states", "program": "our DFT code", "known_error": "In our tests on 61 crystals, our DFT code and VASP agreed within 0.05 eV on a centre and 1 point on a share nine times in ten, but another choice of orbitals often changes a share by 10 to 60% of itself, and typically moves a centre by 0.1 eV, or by 0.3 for an early metal's d and 0.7 for a metal's p."}, "notes": ["Our DFT code projects the states on free atoms' orbitals, made orthogonal by Löwdin's method, and our own script averages over energy, so counts and shares are approximate.", "A shell's centre is the mean energy of the middle 80% of its filled states, over all its element's atoms, and its marks are the means around their 10% and 90% points. Its count includes its share of the bonds, so a formally empty shell has one too.", "What a shell has below the lowest energy that is counted, as in the 2s bands of N, O and F, is left out, so its count can be short.", "Energies are from the valence-band top, and states are counted down to −12 eV. A shell may have gaps between its marks, so its centre is a mean and needn't be a level. Weight in a distant band can pull a mark far out, and the centre too.", "The shares of the highest filled and the lowest empty state are means over any states that are degenerate with them. Those within 0.3 eV can differ, since a flatter band nearby can outweigh that state.", "The rest of the states lies in shells that aren't named, such as most elements' outer s, or in no orbital, as between the atoms.", "These states are calculated without spin–orbit coupling, which would split Se 4p.", "The remaining notes are on the crystal's structure and ground state.", "In a crystal of molecules, the gap in r²SCAN+rVV10 was typically 35 to 45% narrower than by G₀W₀ in our tests."], "values": {"filled_shells": {"C 2p": {"electrons_per_atom": 2.5, "centre_eV": -5.46, "lower_mark_eV": -9.0, "upper_mark_eV": -2.2}, "H 1s": {"electrons_per_atom": 0.6, "centre_eV": -5.71, "lower_mark_eV": -9.4, "upper_mark_eV": -2.4}, "O 2p": {"electrons_per_atom": 4.7, "centre_eV": -3.8, "lower_mark_eV": -7.9, "upper_mark_eV": -1.3}, "N 2p": {"electrons_per_atom": 3.1, "centre_eV": -5.66, "lower_mark_eV": -9.8, "upper_mark_eV": -1.3}, "Se 4p": {"electrons_per_atom": 4.0, "centre_eV": -1.64, "lower_mark_eV": -5.4, "upper_mark_eV": 0.0}}, "shares_within_0.3_eV_of_the_valence_band_top_percent": {"Se 4p": 77, "C 2p": 10, "O 2p": 5, "H 1s": 4, "N 2p": 3, "the rest": 2}, "shares_within_0.3_eV_of_the_conduction_band_bottom_percent": {"C 2p": 63, "N 2p": 13, "O 2p": 11, "Se 4p": 5, "H 1s": 2, "the rest": 6}, "shares_of_the_highest_filled_state_percent": {"Se 4p": 83, "C 2p": 6, "O 2p": 5, "H 1s": 3, "N 2p": 1, "the rest": 2}, "shares_of_the_lowest_empty_state_percent": {"C 2p": 63, "N 2p": 12, "O 2p": 11, "Se 4p": 5, "H 1s": 2, "the rest": 7}}, "structure": {"cell": {"a": 9.231, "b": 5.055, "c": 11.83, "beta": 90.4}, "sites": [["C", "2a", 0.0093, 0, 0.2292], ["C", "2a", 0.0873, 0.7765, 0.3982], ["C", "2a", 0.1255, 0.1642, 0.2274], ["C", "2a", 0.1542, 0.3569, 0.1344], ["C", "2a", 0.1472, 0.162, 0.6814], ["C", "2a", 0.2283, 0.1454, 0.3193], ["C", "2a", 0.27, 0.3244, 0.6314], ["C", "2a", 0.4101, 0.1785, 0.6526], ["C", "2a", 0.4227, 0.1223, 0.7796], ["C", "2a", 0.486, 0.3547, 0.8431], ["H", "2a", 0.0634, 0.3646, 0.0749], ["H", "2a", 0.0741, 0.5051, 0.8358], ["H", "2a", 0.1216, -0.0115, 0.6307], ["H", "2a", 0.1739, 0.5554, 0.1676], ["H", "2a", 0.2507, 0.3011, 0.0867], ["H", "2a", 0.2512, 0.3585, 0.5416], ["H", "2a", 0.2767, 0.9259, 0.4614], ["H", "2a", 0.2738, 0.5189, 0.6719], ["H", "2a", 0.4036, 0.8884, 0.1878], ["H", "2a", 0.4217, 0.5335, 0.8275], ["H", "2a", 0.4898, 0.9478, 0.7939], ["H", "2a", 0.4991, 0.8514, 0.6003], ["H", "2a", 0.5026, 0.3007, 0.627], ["H", "2a", 0.4975, 0.4708, 0.9989], ["O", "2a", 0.0724, 0.6115, 0.4719], ["O", "2a", 0.3341, 0.2938, 0.3308], ["O", "2a", 0.4066, 0.9416, 0.5873], ["O", "2a", 0.49, 0.299, 0.9607], ["N", "2a", 0.012, 0.312, 0.6896], ["N", "2a", 0.2049, 0.9434, 0.3951], ["Se", "2a", 0.2242, 0.0354, 0.8298]], "relaxed_in": "r²SCAN+rVV10", "starting_structure": "a measured one from the Crystallography Open Database"}, "ground_state": {"method": "r²SCAN+rVV10", "program": "our DFT code", "energy_above_hull_meV_per_atom": 175, "magnetic_order": "none"}, "notes_on_the_results": {"notes": ["The remaining notes are on the crystal's structure and ground state.", "Its volume ends 6% smaller than in the measured structure from which it began. The calculation leaves out thermal and zero-point expansion."]}, "run_times": {"this_property": ["Our DFT code, r²SCAN+rVV10 single point with density of states (62 atoms, 45 k-points, 330-point k-mesh for the density of states): 3.9 min on 16 vCPUs (Intel Xeon)."]}}